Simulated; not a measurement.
{"formula": "K3AlP2", "space_group": "P-1", "property": "point defect", "of": {"defect": "K vacancy", "site": ["K", "2i", 0.326, 0.6217, 0.482]}, "method": {"name": "HSE06 supercell at one k-point, with the atoms held where r²SCAN+rVV10 left them after a search in PBEsol, and corrected for its size", "program": "VASP 6.6.1, with our DFT code for the band gap and the permittivities, and pydefect 0.10.1 for the correction"}, "caution": "Some of these results are doubtful; see the notes after them.", "values": {"stable_charges": null, "transition_levels": null}, "structure": {"cell": {"a": 8.789, "b": 11.744, "c": 15.141, "alpha": 72.58, "beta": 73.25, "gamma": 71.86}, "sites": [["K", "2i", 0.0134, 0.3792, 0.0851], ["K", "2i", 0.0092, 0.425, 0.6597], ["K", "2i", 0.0367, 0.0813, 0.2432], ["K", "2i", 0.1552, 0.0842, 0.807], ["K", "2i", 0.1785, 0.9197, 0.4719], ["K", "2i", 0.2809, 0.2485, 0.8818], ["K", "2i", 0.31, 0.7624, 0.1821], ["K", "2i", 0.3222, 0.398, 0.194], ["K", "2i", 0.326, 0.6217, 0.482], ["K", "2i", 0.3371, 0.573, 0.7448], ["K", "2i", 0.4642, 0.9004, 0.6504], ["K", "2i", 0.4796, 0.1075, 0.0874], ["Al", "2i", 0.0927, 0.8574, 0.9912], ["Al", "2i", 0.1399, 0.2669, 0.4462], ["Al", "2i", 0.3434, 0.6114, 0.9904], ["Al", "2i", 0.3491, 0.2213, 0.5748], ["P", "2i", 0.0126, 0.7072, 0.6568], ["P", "2i", 0.0911, 0.6615, 0.1056], ["P", "2i", 0.1363, 0.1286, 0.5918], ["P", "2i", 0.1722, 0.0128, 0.0377], ["P", "2i", 0.2805, 0.7803, 0.8576], ["P", "2i", 0.3422, 0.3688, 0.4307], ["P", "2i", 0.406, 0.4092, 0.9604], ["P", "2i", 0.4954, 0.828, 0.318]], "relaxed_in": "r²SCAN+rVV10", "starting_structure": "a measured one from the Crystallography Open Database"}, "ground_state": {"method": "r²SCAN+rVV10", "program": "our DFT code", "energy_above_hull_meV_per_atom": 0, "magnetic_order": "none"}, "notes_on_the_results": {"notes": ["Charges from +1 to −1 were calculated, in a supercell of 96 atoms whose images lie 12.3 Å apart. There, at one mean-value k-point, away from Γ, VASP relaxed twelve defect structures with PBEsol, and then, with r²SCAN+rVV10, the best at each charge that the defect held. A relaxation stops, often at its first step in the second functional, once it is predicted to gain under 4 meV more in the first or 8 meV in the second, and that gain is counted. One that runs out of steps may have up to 50 meV left. The size correction (after Kumagai and Oba) uses a static permittivity of 8.7 to 13.0 by axis. Of three sites it is on the one that is lowest at a charge of −1, by 0.32 and 0.74 eV in PBEsol. Its other charges were started only there, and on another site its levels may differ. Of the twelve sites that K has, only three were calculated.", "VASP then ran HSE06 on two of the defect's structures and on the perfect cell, with the atoms held. Those are the states that were stable in r²SCAN or might become so, and the hybrid hasn't tested any other charge. The valence-band top is the perfect cell's highest level, moved by r²SCAN's step from its k-point to the true top, and the gap of 1.4 eV is HSE06's by our DFT code.", "Its levels in HSE06 aren't settled, since not every run finished soundly.", "Counting from the valence-band top, the study from r²SCAN+rVV10's energies, in the same gap, has (0/−1) not settled.", "These further numbers aren't settled. HSE06 has only a state at a charge of −1, and so no level.", "The remaining notes are on the crystal's structure and ground state.", "An estimate puts this formula's other structure higher. It rests on a stored DFT result in our DFT code's r²SCAN, shifted by a fit to the scale of our DFT code's r²SCAN+rVV10. Only the shift depends on a structure that a learned potential relaxed.", "At its size, the gap in r²SCAN+rVV10 is typically 20 to 40% too narrow, by our tests, and can be under half the real one."], "on_the_method": {"known_error": "This sort of defect wasn't checked systematically, but donors' levels deeper than 0.1 eV were 0.3 eV from measured ones on average, and anion vacancies' 0.5 eV."}}, "run_times": {"this_property": ["Our DFT code, r²SCAN single point, 2 runs (48 atoms): 13 s (8 k-points) and 27 s (32 k-points) on 16 vCPUs (AMD EPYC).", "Our DFT code, r²SCAN single point with band energies, 3 runs (48 atoms): from 16 s (8 k-points, bands at 7 k-points) to 35 s (8 k-points, bands at 40 k-points) on 16 vCPUs, summing to 72 s.", "Our DFT code, HSE06 single point (48 atoms, 4 k-points): 3.8 min on 32 vCPUs (Intel Xeon).", "Our DFT code, r²SCAN DFPT Γ-point phonons, permittivity and Born charges with their ground state (48 atoms, 18 k-points, further k-points of its own for the field's response): 13 min on 16 vCPUs (Intel Xeon).", "pydefect, finite-size charge corrections, 17 runs: 2 to 4 s each on 4 vCPUs, summing to 44 s.", "Its runs, timed or not, include those on the perfect crystal, and the semilocal search for the defect's structures."]}}